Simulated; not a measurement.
{"formula": "(H3O)2MgZr2(SO4)6·2H2O", "space_group": "P1", "property": "vacancy", "of": {"defect": "Zr vacancy", "charge": 0}, "method": {"name": "r²SCAN+rVV10 supercell, relaxed in a fixed cell", "program": "dft", "known_error": "In 25 pure metals the vacancy's energy was 0.3 eV from the measured one on average and up to 1.1 eV off, and five vacancies other than O's in compounds with a gap were 0.2 to 1.1 eV too low; no alloy or metallic compound was checked, and of magnetic compounds only two oxides, whose O vacancies were 0.3 and 0.9 eV too high."}, "notes": ["Only the neutral defect was calculated, though in a crystal with a gap a charged one may cost less.", "An element's sites are numbered in the order in which the structure lists them.", "The remaining notes are on the crystal's structure and ground state.", "The gap in r²SCAN+rVV10 is typically 20 to 30% too narrow, by our tests."], "caution": "The crystal's structure or ground state is in some doubt; see the notes after the results.", "values": {"formation_energy_with_its_atom_put_in_its_element_eV": null, "element_as": null, "change_of_net_moment_muB": null}, "structure": {"cell": {"a": 5.054, "b": 8.298, "c": 12.719, "alpha": 92.51, "beta": 91.53, "gamma": 95.56}, "sites": [["Mg", "1a", 0.0474, -0.0027, 0.0048], ["Zr", "1a", 0.1385, 0.4199, 0.9739], ["Zr", "1a", 0.6826, 0.1692, 0.6234], ["H", "1a", 0.033, 0.6349, 0.6283], ["H", "1a", 0.1089, 0.0767, 0.3485], ["H", "1a", 0.1308, 0.9337, 0.2545], ["H", "1a", 0.2632, 0.9079, 0.3727], ["H", "1a", 0.2867, 0.7082, 0.6849], ["H", "1a", 0.5182, 0.5108, 0.3904], ["H", "1a", 0.5516, 0.5944, 0.2773], ["H", "1a", 0.643, 0.4146, 0.2875], ["H", "1a", 0.5717, 0.8357, 0.9765], ["H", "1a", 0.716, 0.8261, 0.8719], ["S", "1a", 0.1869, 0.329, 0.4779], ["S", "1a", 0.2019, 0.0773, 0.8042], ["S", "1a", 0.1843, 0.6906, 0.1197], ["S", "1a", 0.5915, 0.216, 0.1075], ["S", "1a", 0.6512, 0.8656, 0.5147], ["S", "1a", 0.6362, 0.5135, 0.7993], ["O", "1a", 0.0263, 0.8309, 0.1196], ["O", "1a", 0.0071, 0.534, 0.1195], ["O", "1a", 0.1306, 0.1836, 0.8984], ["O", "1a", 0.1267, 0.2544, 0.373], ["O", "1a", 0.1125, 0.9552, 0.3296], ["O", "1a", 0.1807, 0.9169, 0.8455], ["O", "1a", 0.1601, 0.6135, 0.6827], ["O", "1a", 0.324, 0.4901, 0.4737], ["O", "1a", 0.3791, 0.7089, 0.2051], ["O", "1a", 0.4209, 0.0674, 0.0755], ["O", "1a", 0.3093, 0.6716, 0.013], ["O", "1a", 0.3612, 0.222, 0.5375], ["O", "1a", 0.4699, 0.1325, 0.7722], ["O", "1a", 0.4682, 0.3571, 0.0632], ["O", "1a", 0.4638, 0.8291, 0.4257], ["O", "1a", 0.6384, 0.5223, 0.3251], ["O", "1a", 0.3786, 0.4589, 0.8475], ["O", "1a", 0.6289, 0.2377, 0.2201], ["O", "1a", 0.5093, 0.9219, 0.6127], ["O", "1a", 0.6572, 0.6813, 0.7774], ["O", "1a", 0.716, 0.8898, 0.9388], ["O", "1a", 0.6794, 0.407, 0.7085], ["O", "1a", 0.8587, 0.2115, 0.0557], ["O", "1a", 0.8192, 0.0263, 0.4989], ["O", "1a", 0.8112, 0.7367, 0.533], ["O", "1a", 0.8375, 0.4831, 0.8859], ["O", "1a", 0.9434, 0.3339, 0.5409], ["O", "1a", 1.0085, 0.099, 0.7187]], "relaxed_in": "r²SCAN+rVV10", "starting_structure": "a calculated one from the Alexandria database"}, "ground_state": {"method": "r²SCAN+rVV10", "program": "dft", "energy_above_hull_meV_per_atom": 54, "magnetic_order": "none"}, "notes_on_the_results": {"notes": ["Its energy isn't settled. Of the 45 atoms over 5.1 Å away, it moves 6 by more than the 0.5 Å that is allowed. The largest such move is H's 1.24 Å, so the supercell may be too small for it, or the crystal unstable. The electrons or holes that it frees crowd the bands of so small a supercell, which can make its energy far too high. In a supercell of 94 atoms that repeats every 9.3 Å, the calculation gave 11.45 eV for the vacancy on Zr1, against ω-Zr (space group P6/mmm, lower in r²SCAN+rVV10 than its usual form). That is after 3.51 eV was taken off, by an estimate, for electrons or holes that crowd the bands. A lone vacancy's energy in this crystal may be very different, so nothing here counts as a value. A learned potential (PET-OMat) gave DFT its first guess. Ten further starting structures for DFT, on one of the sites, had a new bond or two between the vacancy's anions, or one anion moved into the empty site. Those gave no clearly lower form.", "The remaining notes are on the crystal's structure and ground state.", "The crystal's relaxation moved far from the starting structure.", "Another structure of this formula, one from the Materials Project in space group P1 too but with its atoms arranged differently, lies 18 meV per atom below the crystal."]}, "run_times": {"this_property": ["The learned potential PET-OMat, relaxations of a supercell with a vacancy (93 atoms, 2 defect positions): 6.5 min on 16 vCPUs (AMD EPYC).", "r²SCAN+rVV10 relaxation in a fixed cell, 20 runs (8 k-points): from 85 s (94 atoms, 15 steps) to 6.9 min (93 atoms, 42 steps) on 16 vCPUs, summing to 68 min.", "r²SCAN+rVV10 single point, 29 runs: from 24 s to 1.8 min (both of those: 93 atoms, 8 k-points, spin-polarised) on 16 vCPUs, summing to 29 min.", "Together these used 28 vCPU-hours.", "Its runs, timed or not, include those on the perfect crystal, but not any shared ones behind its element's energy."]}}